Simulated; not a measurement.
{"formula": "C5H3N3O5", "space_group": "Pna2_1", "property": "orbital make-up of the electronic states", "method": {"name": "r²SCAN+rVV10, with Löwdin's projections of the states", "program": "our DFT code", "known_error": "In our tests on 61 crystals, our DFT code and VASP agreed within 0.05 eV on a centre and 1 point on a share nine times in ten, but another choice of orbitals often changes a share by 10 to 60% of itself, and typically moves a centre by 0.1 eV, or by 0.3 for an early metal's d and 0.7 for a metal's p."}, "notes": ["Our DFT code projects the states on free atoms' orbitals, made orthogonal by Löwdin's method, and our own script averages over energy, so counts and shares are approximate.", "A shell's centre is the mean energy of the middle 80% of its filled states, over all its element's atoms, and its marks are the means around their 10% and 90% points. Its count includes its share of the bonds, so a formally empty shell has one too.", "Energies are from the valence-band top, and states are counted down to −12 eV. A shell may have gaps between its marks, so its centre is a mean and needn't be a level. Weight in a distant band can pull a mark far out, and the centre too.", "The shares of the highest filled and the lowest empty state are means over any states that are degenerate with them. Those within 0.3 eV can differ, since a flatter band nearby can outweigh that state.", "The rest of the states lies in shells that aren't named, such as most elements' outer s, or in no orbital, as between the atoms.", "The remaining notes are on the crystal's structure and ground state.", "In a crystal of molecules, the gap in r²SCAN+rVV10 was typically 35 to 45% narrower than by G₀W₀ in our tests."], "caution": "Some of these results are doubtful; see the notes after them.", "values": {"filled_shells": {"C 2p": {"electrons_per_atom": 2.4, "centre_eV": -5.4, "lower_mark_eV": -9.6, "upper_mark_eV": -1.2}, "H 1s": {"electrons_per_atom": 0.6, "centre_eV": -6.58, "lower_mark_eV": -10.4, "upper_mark_eV": -4.1}, "O 2p": {"electrons_per_atom": 4.4, "centre_eV": -3.13, "lower_mark_eV": -7.9, "upper_mark_eV": -0.7}, "N 2p": {"electrons_per_atom": 2.3, "centre_eV": -6.94, "lower_mark_eV": -9.2, "upper_mark_eV": -2.8}}, "shares_within_0.3_eV_of_the_valence_band_top_percent": {"C 2p": 48, "O 2p": 43, "N 2p": 8, "the rest": 1}, "shares_within_0.3_eV_of_the_conduction_band_bottom_percent": {"O 2p": 40, "C 2p": 32, "N 2p": 25, "the rest": 3}, "shares_of_the_highest_filled_state_percent": {"C 2p": 49, "O 2p": 42, "N 2p": 8, "the rest": 1}, "shares_of_the_lowest_empty_state_percent": {"O 2p": 38, "C 2p": 35, "N 2p": 24, "the rest": 3}}, "structure": {"cell": {"a": 12.254, "b": 9.68, "c": 5.326}, "sites": [["C", "4a", 0.029, 0.2283, 0], ["C", "4a", 0.0998, 0.3384, 0.014], ["C", "4a", 0.1191, 0.1423, 0.6257], ["C", "4a", 0.1845, 0.3528, 0.841], ["C", "4a", 0.1945, 0.2567, 0.6531], ["H", "4a", 0.0121, 0.9448, 0.3176], ["H", "4a", 0.0374, 0.7874, 0.6317], ["H", "4a", 0.2413, 0.4386, 0.8536], ["O", "4a", 0.0131, 0.4082, 0.3709], ["O", "4a", 0.116, 0.054, 0.4602], ["O", "4a", 0.1534, 0.5261, 0.2461], ["O", "4a", 0.1478, 0.8624, 0.0189], ["O", "4a", 0.2178, 0.7043, 0.7817], ["N", "4a", 0.0416, 0.1367, 0.818], ["N", "4a", 0.0877, 0.4314, 0.2224], ["N", "4a", 0.2178, 0.7747, 0.9728]], "relaxed_in": "r²SCAN+rVV10", "starting_structure": "a measured one from the Crystallography Open Database"}, "ground_state": {"method": "r²SCAN+rVV10", "program": "our DFT code", "energy_above_hull_meV_per_atom": 563, "magnetic_order": "none"}, "notes_on_the_results": {"notes": ["What a shell has below the lowest energy that is counted, as in the 2s bands of N, O and F, is left out, so its count can be short. That limit may run through a band here, so the marks and centres of H 1s may depend on it.", "The remaining notes are on the crystal's structure and ground state.", "Its volume ends 7% smaller and its cell's c ends 7% shorter than in the measured structure from which it began. The calculation leaves out thermal and zero-point expansion."]}, "run_times": {"this_property": ["Our DFT code, r²SCAN+rVV10 single point with density of states (64 atoms, 45 k-points, 330-point k-mesh for the density of states): 5.2 min on 16 vCPUs (Intel Xeon)."]}}